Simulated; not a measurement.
{"property": "binding energies and charge levels of a defect pair", "host": "rock-salt MgO", "formula": "MgO", "space_group": "Fm-3m", "defect": "Na on a site of Mg next to Ti on a site of Mg", "symbol": "Na_Mg–Ti_Mg", "method": "The defects' values and the gaps are calculated by DFT, and not measured. The main ones are the hybrid HSE06's, with PBE0's and r²SCAN's beside them where those were obtained. The program is the DFT code (and for some runs version 0.2.0), a plane-wave PAW code, at 420 eV, with one mean-value k-point in each supercell. In every functional the cell is held at r²SCAN's lattice, and the host's sites and the distances between them are r²SCAN's. At each charge r²SCAN relaxed many starts in the small cell (sites, bonds made or broken, spins and random moves), and the best of those in the main cell. HSE06 then relaxed the best few at the charges that might be stable, with further starts where a carrier might settle on one atom. PBE0, whose gap is wider, relaxed HSE06's lowest states again. Charged cells have Kumagai and Oba's correction (Phys. Rev. B 89, 195205), by our own code, with the static permittivity. Band edges are the perfect crystal's in the same functional, a hybrid's from a coarse mesh plus r²SCAN's change to a fine one, and they aren't shifted to the measured gap. As a check of the size, r²SCAN's lowest structures were relaxed again in the large cell. There is no spin–orbit coupling, dispersion term or vibrational energy. Each run's spin is collinear and fixed. Open shells with no net spin were tried only on dangling bonds in a covalent crystal, or where some moments had turned over by themselves. Holes on separate anions were mostly tried only with parallel spins, so their net spin is undecided.", "known_error": "Against 60 measured levels of pairs, most of them in Si and none a deep one in an oxide, this method's HSE06 missed by 0.09 eV on average and by at most 0.42, so close levels or spins may be in the wrong order, and 14 of the 60 came out metastable or at or beyond a band's edge. Against 18 measured binding energies HSE06 missed by 0.21 eV on average and by at most 0.74, nearly always binding too strongly. Other functionals' values weren't checked against measurements. Levels in wide-gap oxides and nitrides are probably less sure, since they move with the share of exact exchange. The large cell moved about 95% of r²SCAN's levels and bindings by 0.09 eV or less, though it tends to move a layered host's further. Searching 61 defects again, with three times the random moves, found a lower state in HSE06 for 5 of them, by 0.2 to 0.5 eV, and at 7 of 183 stable charges.", "definitions": "The two parts are nearest neighbours of their kinds of site, and an interstitial lies beside its partner or on an atom beside it. A binding energy is the separate parts' energy less the pair's, so it's positive where they attract. At a fixed charge the parts share it in the cheapest way that their counted states allow, which may leave a hole (h⁺) or an electron (e⁻) to the crystal. At a given Fermi level each has its own stable charge, and electrons come and go at that level. A neutral defect is the lowest of its neutral state and its charged ones with their carriers given to the crystal, at the band's edge or self-trapped. Each charge has the lowest sites, shape and spin that were found for it, so a level may join states on unlike sites. Levels are thermodynamic. Stable charges, structures and unlabelled values are HSE06's. A level at or just beyond an edge is of a localised state, and may lie inside the real gap, above all where HSE06's is too narrow. Another functional's values are for the same charges, from its own valence band, and may lie outside its own gap. They're left out where no such state was obtained in it, or its lowest isn't counted. A state isn't counted if a carrier has over 30% of its weight spread on the far half of the atoms, so shallow, hydrogen-like levels are missing, and such a donor or acceptor shows as charged across the gap. Nor is one in which the host breaks down at an extreme charge, by joining its anions with more holes than the parts bring or by further atoms leaving their sites, though most that have a milder charge's shape do count, as do most pairs with v_O at +2. Such states weren't searched in full. A state's energy is its cell's less the perfect cell's, with its electrons exchanged at the valence band's top and no reservoir for its atoms. Its nearest atoms are in Å from its middle. An atom's moment is the spin in its share of the cell, which can be a neighbour's dangling bond's. A small v is a vacancy.", "notes_with_values_in_HSE06_unless_they_name_another_method": [], "band_gap_eV": {"HSE06": 6.54, "PBE0": 7.28, "r2SCAN": 5.68}, "binding_energies": {"at_fixed_charge": [{"reaction": "Na_Mg(-1) + Ti_Mg(+2) → Na_Mg–Ti_Mg(+1)", "binding_eV": {"HSE06": 0.95, "PBE0": 0.95, "r2SCAN": 0.98, "r2SCAN_in_the_large_cell": 0.94}}, {"reaction": "Na_Mg(-1) + Ti_Mg(+1) → Na_Mg–Ti_Mg(0)", "binding_eV": {"HSE06": 0.52, "PBE0": 0.52, "r2SCAN": 0.54, "r2SCAN_in_the_large_cell": 0.52}}, {"reaction": "Na_Mg(-1) + Ti_Mg(0) → Na_Mg–Ti_Mg(-1)", "binding_eV": {"HSE06": 0.09, "PBE0": 0.09, "r2SCAN": 0.1, "r2SCAN_in_the_large_cell": 0.1}}], "by_fermi_level_in_HSE06": [{"fermi_level": "the valence band's top", "reaction": "Na_Mg(0) + Ti_Mg(+2) + e⁻ → Na_Mg–Ti_Mg(+1)", "binding_eV": {"HSE06": 0.67}}, {"fermi_level": "mid-gap", "reaction": "Na_Mg(-1) + Ti_Mg(+1) → Na_Mg–Ti_Mg(+1) + e⁻", "binding_eV": {"HSE06": 0.76}}, {"fermi_level": "the conduction band's bottom", "reaction": "Na_Mg(-1) + Ti_Mg(0) → Na_Mg–Ti_Mg(-1)", "binding_eV": {"HSE06": 0.09}}], "between_neutral_defects_in_HSE06": {"binding_eV": {"HSE06": 5.19}, "with_their_carriers_in_the_crystal": []}, "further_apart_in_r2SCAN": {"charge": 1, "about": "Some pairings beyond nearest neighbours, on the nearest pair's kinds of site, each relaxed once at its spin, with no search. A negative energy means that it's bound more strongly.", "pairings": [{"sites_apart_Å": 4.21, "energy_above_the_nearest_pair_eV": {"r2SCAN": 0.04}}]}}, "stable_charges_in_HSE06": [1, 0, -1], "charge_transition_levels": [{"transition": "(+1/0)", "above_valence_band_eV": {"HSE06": 3.51, "PBE0": 3.89, "r2SCAN": 3.04, "r2SCAN_in_the_large_cell": 3.03}, "below_conduction_band_in_HSE06_eV": 3.03}, {"transition": "(0/-1)", "above_valence_band_eV": {"HSE06": 5.38, "PBE0": 5.76, "r2SCAN": 4.67, "r2SCAN_in_the_large_cell": 4.65}, "below_conduction_band_in_HSE06_eV": 1.16}], "parts_alone": {"Na_Mg": {"stable_charges_in_HSE06": [0, -1], "charge_transition_levels": [{"transition": "(0/-1)", "above_valence_band_eV": {"HSE06": 0.28, "PBE0": 0.64}, "below_conduction_band_in_HSE06_eV": 6.26}]}, "Ti_Mg": {"stable_charges_in_HSE06": [2, 1, 0], "charge_transition_levels": [{"transition": "(+2/+1)", "above_valence_band_eV": {"HSE06": 3.08, "PBE0": 3.45, "r2SCAN": 2.6, "r2SCAN_in_the_large_cell": 2.61}, "below_conduction_band_in_HSE06_eV": 3.46}, {"transition": "(+1/0)", "above_valence_band_eV": {"HSE06": 4.95, "PBE0": 5.34, "r2SCAN": 4.23, "r2SCAN_in_the_large_cell": 4.23}, "below_conduction_band_in_HSE06_eV": 1.59}]}}, "states": [{"method": "HSE06", "charge": 2, "stable_for_fermi_levels_eV": null, "net_spin_μB": 1, "structure": "One Ti lies on a 6-fold site of Mg, with 6 O at 1.92 to 2.03 Å. One Na lies on a 6-fold site of Mg, with 6 O at 2.18 to 2.23 Å. Those two atoms are 2.96 Å apart. Its largest moments, in μB, are 0.60 on O.", "energy_eV": {"HSE06": -138.785}, "of_which_Kumagai_Oba_correction_eV": 0.756}, {"method": "HSE06", "charge": 1, "stable_for_fermi_levels_eV": [0.0, 3.51], "net_spin_μB": 0, "structure": "One Ti lies on a 6-fold site of Mg, with 6 O at 1.92 to 2.03 Å. One Na lies on a 6-fold site of Mg, with 6 O at 2.18 to 2.24 Å. Those two atoms are 2.99 Å apart.", "energy_eV": {"HSE06": -139.135}, "of_which_Kumagai_Oba_correction_eV": 0.226, "nearest_atoms": ["Ti 0.00 -1.06 1.06", "Na 0.00 1.06 -1.06", "O 0.00 -1.17 -0.86", "O 0.00 0.86 1.18", "O -1.98 -1.08 1.09", "O 1.99 -1.08 1.08", "O 0.00 -1.10 3.09", "O 0.00 -3.08 1.10", "O 0.00 1.01 -3.24", "O 0.00 3.24 -1.01", "O 2.21 1.01 -1.01", "O -2.21 1.01 -1.01", "Mg 0.00 3.11 -3.11", "Mg 2.09 1.03 -3.11", "Mg -2.09 1.03 -3.11", "Mg -2.08 3.12 -1.03", "Mg 2.09 3.12 -1.03"]}, {"method": "HSE06", "charge": 0, "stable_for_fermi_levels_eV": [3.51, 5.38], "net_spin_μB": 1, "structure": "One Ti lies on a 6-fold site of Mg, with 6 O at 1.98 to 2.12 Å. One Na lies on a 6-fold site of Mg, with 6 O at 2.19 to 2.24 Å. Those two atoms are 2.97 Å apart. Its largest moments, in μB, are 0.88 on Ti.", "energy_eV": {"HSE06": -135.62}, "of_which_Kumagai_Oba_correction_eV": 0, "nearest_atoms": ["Ti 0.00 -1.05 1.05", "Na 0.00 1.05 -1.05", "O 0.00 0.93 1.19", "O 0.00 -1.18 -1.00", "O 0.00 -3.11 1.08", "O -2.10 -1.07 1.07", "O 2.10 -1.07 1.07", "O 0.00 -1.08 3.17", "O 0.00 1.03 -3.24", "O 0.00 3.24 -1.02", "O -2.22 1.02 -1.02", "O 2.22 1.03 -1.02", "Mg 0.00 3.12 -3.12", "Mg -2.09 1.03 -3.12", "Mg 2.09 1.03 -3.12", "Mg -2.08 3.12 -1.03", "Mg 2.09 3.12 -1.03"]}, {"method": "HSE06", "charge": -1, "stable_for_fermi_levels_eV": [5.38, 6.54], "net_spin_μB": 2, "structure": "One Ti lies on a 6-fold site of Mg, with 6 O at 2.13 to 2.20 Å. One Na lies on a 6-fold site of Mg, with 6 O at 2.21 to 2.23 Å. Those two atoms are 2.96 Å apart. Its largest moments, in μB, are 1.66 on Ti.", "energy_eV": {"HSE06": -130.239}, "of_which_Kumagai_Oba_correction_eV": 0.131, "nearest_atoms": ["Ti -1.05 -1.05 0.00", "Na 1.05 1.05 0.00", "O -1.18 1.07 0.00", "O 1.07 -1.18 0.00", "O -1.08 -3.21 0.00", "O -3.21 -1.08 0.00", "O -1.07 -1.07 2.20", "O -1.07 -1.07 -2.20", "O 3.26 1.04 0.00", "O 1.04 3.26 0.00", "O 1.04 1.04 -2.22", "O 1.03 1.04 2.22", "Mg 3.12 3.12 0.00", "Mg 3.12 1.04 -2.08", "Mg 1.04 3.12 -2.08", "Mg 3.12 1.04 2.09", "Mg 1.04 3.12 2.09"]}], "search": {"charges_tried": [-3, -2, -1, 0, 1, 2, 3], "r2SCAN_relaxations_in_the_small_cell": 227, "r2SCAN_relaxations_in_the_main_cell": 11, "HSE06_relaxations": 8}, "host_crystal": {"lattice": "relaxed in r²SCAN", "primitive_cell_Å": ["2.1022 -2.1022 0.0000", "-2.1022 0.0000 -2.1022", "2.1022 2.1022 0.0000"], "atoms_Å": ["Mg 0.0000 0.0000 0.0000", "O 2.1022 0.0000 0.0000"], "static_permittivity_in_r2SCAN_xx_yy_zz": [9.8, 9.8, 9.8], "supercells": {"small": {"atoms": 78, "nearest_image_Å": 9.9}, "main": {"atoms": 160, "nearest_image_Å": 12.6, "matrix": [[1, 4, 5], [-1, -2, 3], [3, -2, -1]], "k_point": [0.23, -0.23, -0.25]}, "large": {"atoms": 350, "nearest_image_Å": 16}}}, "run_times": ["search of many r²SCAN relaxations, four at a time, in the small cell, 10 runs (78 atoms): 351 to 1,629 s each on 16 vCPUs (AMD EPYC, Intel Xeon).", "r²SCAN relaxation, in the main cell, 13 runs: 43 to 328 s each on 8 vCPUs (AMD EPYC, Intel Xeon).", "HSE06 band edges, in the primitive cell (2 atoms): 10 s on 32 vCPUs (AMD EPYC).", "r²SCAN band edges, in the primitive cell, 2 runs (2 atoms): 6 to 21 s each on 32 vCPUs (AMD EPYC).", "HSE06 relaxation, in the main cell, 9 runs: 5 to 23 s each on one H100.", "r²SCAN relaxation, in the large cell, 4 runs: 6 to 10 s each on one H100.", "PBE0 relaxation, in the main cell, 4 runs: 5 to 14 s each on one H100.", "PBE0 band edges, in the primitive cell (2 atoms): 7 s on 32 vCPUs (AMD EPYC)."]}